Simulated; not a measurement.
{"formula": "Rb2HgNpCl6", "space_group": "R-3", "property": "refractive index and optical absorption", "method": {"name": "r²SCAN+rVV10 by independent particles, moved to HSE06's gap, without excitons, local fields, phonons or spin–orbit coupling", "program": "dft", "known_error": "We have no test on magnets, and in our tests on 54 other crystals with direct gaps over 1.2 eV, it missed the refractive index measured below the gap by 3% on average."}, "notes": ["In a magnet one shift for all transitions is crude, and those within an ion's own shell, which colour many such crystals, are missing. With Np, spin–orbit coupling could lower the edge by anything from almost nothing to about 1.2 eV, and no value from this spectrum is corrected for that. If p, d or f levels of Hg and Np form a band edge, spin–orbit coupling mixes them, which can brighten a weak or forbidden transition, though not one that parity forbids. r²SCAN+rVV10 misplaces the f levels of Np, so the transitions from or to them are unreliable.", "Spin–orbit coupling, which is left out, splits a partly filled f shell, and may change the gap and this spectrum markedly.", "The onsets share the error of HSE06's gap. We have no test on such magnets, and in our tests on four magnetic dioxides of actinides HSE06 missed the measured gap by 0.3 eV on average.", "Coordinates of k are in the reciprocal axes of the conventional cell.", "The remaining notes are on the crystal's structure and ground state.", "A partly filled 5f shell has several states in r²SCAN, and a calculation can end in one that is up to 0.1 eV per atom above the lowest, with another gap and another ranking of the magnetic orders.", "The ground state's moments on neptunium are the spins alone, without the orbital moments that spin–orbit coupling brings. The real moments on neptunium, and their order, may be quite different, or they may vanish.", "r²SCAN puts the filled 5f levels of neptunium too high and the empty ones too low, so the real gap may be much wider than r²SCAN's, as it was by 1.5 to 2 eV in our tests of three dioxides.", "With spin–orbit coupling a gap in r²SCAN+rVV10 is usually too narrow, so it needn't be nearer the real one than the gap without.", "r²SCAN+rVV10 can choose the wrong magnetic order, or give one to a crystal that really has none."], "caution": "The crystal's structure or ground state is in some doubt; see the notes after the results.", "structure": {"cell": {"a": 8.447, "c": 16.26}, "sites": [["Rb", "6c", 0, 0, 0.2338], ["Hg", "3a", 0, 0, 0], ["Np", "3b", 0, 0, 0.5], ["Cl", "18f", 0.0186, 0.2624, 0.5914]], "relaxed_in": "r²SCAN+rVV10", "starting_structure": "a calculated one from the Alexandria database"}, "values": {"refractive_index_at_long_wavelengths": 1.82, "electronic_permittivity": 3.32, "refractive_index_at_589_nm": 2.02, "refractive_index_at_589_nm_by_polarisation": {"across c": 2.05, "along c": 1.96}, "birefringence_at_long_wavelengths": 0.027, "birefringence_at_589_nm": 0.09, "abbe_number": null, "onset_of_direct_absorption_at_1_per_μm_eV": 2.22, "onset_above_band_gap_eV": 0.09, "onset_of_direct_absorption_at_10_per_μm_eV": 2.36, "direct_absorption_at_589_nm_per_μm": 0, "efficiency_of_an_ideal_solar_cell_0.5_μm_thick_by_direct_absorption_percent": 12.1}, "ground_state": {"method": "r²SCAN+rVV10", "program": "dft", "energy_above_hull_meV_per_atom": 103, "magnetic_order": "ferromagnetic", "kind_of_order_is_decided_in_this_method": false}, "notes_on_the_results": {"notes": ["Every transition is moved up by 0.83 eV, which makes the least direct gap 2.18 eV, as in HSE06. The band gap in HSE06 is 2.14 eV, and without phonons nothing is absorbed between the two.", "The transition across r²SCAN+rVV10's least direct gap, at the zone-boundary point k = (0, 0, 1.5), is forbidden or nearly so: its Kane energy 2|p|²/m is under 0.01 eV. The first transition at that point whose mean Kane energy is 1 eV or more lies 2.89 eV higher.", "The polarisations' onsets lie close together: their spread, from where one reaches 1 per μm to where all do, is 0.03 eV.", "Up to 9 eV, the mean ε₂, smoothed by 0.1 eV, has 6 peaks, of which the lowest in energy and the most prominent are 2.1 at 2.4 eV, 0.89 at 3.4 eV, 3.2 at 5.8 eV and 3.1 at 7.9 eV.", "The mean index doesn't rise from 656 nm to 486, where it is 1.94 and 1.30, so it has no Abbe number.", "Sunlight (AM1.5G) offers 11.7 mA/cm² above the band gap of 2.14 eV, of which a film 500 nm thick on a mirror, with no reflection at its front, absorbs 7.2. With only the radiative loss of a perfect absorber with that gap, a film's efficiency would be 12.1%.", "The remaining notes are on the crystal's structure and ground state.", "The crystal's relaxation moved far from the starting structure.", "The crystal's relaxation began in space group R3 with 10 atoms in the primitive cell, and ended within 0.03 Å of the higher symmetry of space group R-3.", "The magnetic order is undecided, since the lowest states are too close to rank with confidence.", "The magnetic order is in doubt, since the runs that ranked the orders may have filled the orbitals differently.", "An earlier run with moments ended about 59 meV per atom below the ground state that is given, in a state of the electrons that the final runs didn't find again. So the crystal's energy is probably too high by about that, and the differences between its magnetic orders are in doubt."]}, "run_times": {"this_property": ["HSE06 single point with band energies, 2 runs (10 atoms, 3×3×3 k-mesh, bands at 3 k-points, spin-polarised): 2.7 to 6.5 min each on 16 vCPUs (Intel Xeon).", "PBEsol+U single point, 4 runs (10 atoms, 9 k-points, spin-polarised): 10 s to 1.7 min each on 4 vCPUs (Intel Xeon), summing to 3.5 min.", "PBEsol+U search for the lowest filling of the orbitals (10 atoms, 9 k-points, spin-polarised, light settings): 96 s on 4 vCPUs (Intel Xeon).", "r²SCAN+rVV10 single point with independent-particle optics, 2 runs (10 atoms, 5×5×5 k-mesh, spin-polarised): 80 s (1 k-point for the optics, 29 empty bands) and 6.4 min (70 empty bands, k·p interpolation between the k-points) on 16 vCPUs (Intel Xeon).", "Together these used 4.9 vCPU-hours."]}}